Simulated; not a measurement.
{"formula": "Cs2Ru(NO)Cl5·2H2O", "space_group": "P2_1/c", "property": "a calculation that gave no result", "of": {"calculation": "a search for hops in a learned potential", "settings": {"ion": "H", "by": "vacancy", "charge": 1}}, "method": {"name": "a search for hops in a learned potential, for the crystal as relaxed in r²SCAN", "program": "UPET 0.3.1, and the DFT code"}, "notes": ["The remaining notes are on the crystal's structure and ground state.", "The gap in r²SCAN is typically 20 to 30% too narrow, by our tests."], "structure": {"cell": {"a": 11.91, "b": 7.057, "c": 16.197, "beta": 103.85}, "sites": [["Cs", "4e", 0.047, 0.0374, 0.3404], ["Cs", "4e", 0.3402, 0.6523, 0.4168], ["Ru", "4e", 0.2931, 0.1587, 0.5971], ["O", "4e", 0.1415, 0.1935, 0.0436], ["O", "4e", 0.2304, 0.656, 0.7478], ["O", "4e", 0.4929, 0.5614, 0.1698], ["N", "4e", 0.4134, 0.0286, 0.6409], ["H", "4e", 0.0898, 0.1429, 0.078], ["H", "4e", 0.1271, 0.1158, 0.9911], ["H", "4e", 0.2195, 0.7734, 0.1951], ["H", "4e", 0.2561, 0.533, 0.733], ["Cl", "4e", 0.0516, 0.5318, 0.3816], ["Cl", "4e", 0.1794, 0.6214, 0.0594], ["Cl", "4e", 0.2335, 0.1801, 0.7269], ["Cl", "4e", 0.3313, 0.1617, 0.4593], ["Cl", "4e", 0.3888, 0.0439, 0.1253]], "relaxed_in": "r²SCAN", "starting_structure": "a measured one from the Crystallography Open Database"}, "ground_state": {"method": "r²SCAN", "program": "dft", "energy_above_hull_meV_per_atom": 15, "magnetic_order": "none"}, "notes_on_the_results": {"notes": ["No barrier is given for H⁺ by vacancies, since the search in the learned potential failed to reach the saddle of a hop that may decide the barrier, and a second search, in PET-OMat, gave no sound path either. So DFT had no sound path to calculate. The search ran in the learned potential PET-MAD, in a supercell of 128 atoms that repeats every 13.8 Å, with the crystal's lattice held. The vacancy and its saddles were then relaxed again in a cell of 256 atoms (14.1 Å), whose energies are given. The potential has no notion of charge. The vacancy is lowest at H2. It is 0.02 eV higher when split, with one H between two empty sites, H1 and H2, that lie 1.58 Å apart (that H has 1 O at 0.97 Å); and 1.35 eV higher at H4. A plain vacancy at H1 or H3 isn't stable. Energies are counted from the vacancy's lowest form. The vacancy's lowest hops are one from the split form on H1/H2 to the split form on H1/H2, in which 3 atoms move together, by 3.14, 1.03 and 0.77 Å, with its saddle at 1.07 eV; one from H2 to H2, in which 2 atoms move together, by 3.14 and 1.58 Å, at 1.09 eV; one from H2 to the split form on H1/H2, in which 2 atoms move together, by 3.14 and 1.03 Å, at 1.09 eV; one from H2 to H2, of 3.51 Å, at 1.11 eV; one from H2 to H4, of 5.14 Å, at 1.35 eV. Of 160 candidate hops, 33 were followed to a saddle, and 7 of those proved to be several hops in a row. The search dropped 2 of the 160 beforehand, for lying over about 5 eV halfway or for sliding to another resting place. As the potential relaxes them, without DFT, the hops that it followed to a saddle cross the crystal in the bc plane at 1.60 eV, which is at best an upper limit. That figure doesn't count as a value. Halfway along, and roughly relaxed by the potential in the smaller cell, 2 hops whose saddles weren't reached lie at 0.03 eV and 0.88 eV. The search broke down there, so that is no result. One of their bands had its highest image at 4.22 eV when given up, which is no result either. The search was then repeated with PET-OMat as the potential. As the potential relaxes them, without DFT, the hops that it followed to a saddle cross the crystal in the bc plane at 1.42 eV, which is at best an upper limit. That figure doesn't count as a value. Halfway along, and roughly relaxed by the potential in the smaller cell, one hop whose saddle wasn't reached lies at 1.13 eV. The search broke down there, so that is no result. Its band had its highest image at 3.50 eV when given up, which is no result either. Every barrier, place, length and energy here, but the perfect crystal's, comes from structures that the learned potential relaxed and DFT didn't. Fixed settings of the search for hops, unless a run says otherwise: BFGS relaxes the defect's forms to 0.015 eV/Å or for 150 steps, whichever comes first. Each hop is first relaxed halfway along, in up to 5 of the roomiest ways past the atoms in between. Only hops that may bear on a barrier, and a few more, get a band, by one of those ways. Another way gets one only if its middle lies below that band's top, so a lower way can be missed. A band starts with 5 to 9 images between its ends, and has springs of 1 eV/Å² and the improved tangent. FIRE moves it to 0.3 eV/Å or for 25 steps, and then, with its top image climbing and looser limits for the others, to 0.04 eV/Å or for 80 steps. A band that passes a resting place is split there. A top image that hasn't settled is then moved on its own, by BFGS. A hop is given up if its ends relax to other places, if over 0.12 eV/Å is left on its top image, or if an atom jumps over 2.2 Å between images. In a larger cell BFGS relaxes each form and saddle to 0.01 eV/Å or for 110 steps, with a saddle kept from moving along its unstable mode, or along its band if none is found. It counts as lost there if its fastest atom's distance to one of its 4 nearest neighbours changes by over 0.3 Å. Any band still running 120 minutes into the search is stopped, and so is any relaxation at 180 minutes. Fixed settings of the denser bands in PET-MAD: up to 12 hops that still have no saddle, and may decide the easiest path or the barrier that was asked for, get such bands from two starts, and keep the lower. Those have 7 to 35 images between their ends, whatever number the run has set, and springs of 5 eV/Å². FIRE moves them whole for up to 250 steps, and only then do their top images climb, by BFGS. They are given up 220 minutes into the search, and in this potential the search's other two limits on time are 180 minutes longer than usual. Within one search, any second potential only recalculates the energies, with no atom moved, and its figures aren't given here."]}, "run_times": {"this_calculation": ["The learned potential PET-MAD, relaxations and nudged elastic bands for a vacancy's hops, then single points of the smaller cell in PET-OMat (127 atoms, at least 33 paths, minima and saddles relaxed again with 255 atoms): 5.2 h on 16 vCPUs (AMD EPYC).", "The learned potential PET-OMat, relaxations and nudged elastic bands for a vacancy's hops, then single points of the smaller cell in PET-MAD (127 atoms, at least 36 paths, minima and saddles relaxed again with 255 atoms): 5.3 h on 16 vCPUs (AMD EPYC).", "Together these used 168 vCPU-hours."]}}